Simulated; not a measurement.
{"formula": "MnPaSeS2", "space_group": "P2_1/m", "property": "magnetic ground state among collinear orders", "method": {"name": "r²SCAN", "program": "dft", "known_error": "On compounds of Ce, Yb and the actinides in our tests, it told rightly whether a magnet has a net moment or is an antiferromagnet in 29 of 41, and gave moments to 30 of 43 that have no magnetic order. Its competing phases and elements may have used any of our builds. Put on one zero, their energies agreed within 0.13 meV per atom in nine of ten, but about one magnetic run in fifty ended in another state."}, "notes": ["The moments are spins alone, and a site's is that within a sphere whose radius is about 0.4 of its atom's shortest bond.", "A label such as S1 counts that element's sites, in the structure's order.", "The values with spin–orbit coupling rest on a further run, with no atom moved and the spins started along c. All the others leave it out.", "Few compounds of Pa have been made, so a missing competing phase is likelier than usual.", "A partly filled 5f shell has several states in r²SCAN, and a calculation can end in one that is up to 0.1 eV per atom above the lowest, with another gap and another ranking of the magnetic orders.", "The moments on protactinium are the spins alone, without the orbital moment, which opposes the spin and is usually as large or larger. The real moments on protactinium, and their order, may be quite different, or they may vanish.", "The fillings of the 5f orbitals in these states weren't compared, so some of the difference between them may not be a coupling of the spins.", "r²SCAN puts the filled 5f levels of protactinium too high and the empty ones too low, so the real gap may be much wider than r²SCAN's."], "caution": "Some of these results are doubtful; see the notes after them.", "structure": {"cell": {"a": 7.373, "b": 3.808, "c": 8.418, "beta": 111.22}, "sites": [["Mn", "2e", 0.1947, 0.25, 0.181], ["Pa", "2e", 0.7663, 0.25, 0.2744], ["Se", "2e", 0.5645, 0.25, 0.8478], ["S", "2e", 0.0631, 0.25, 0.8613], ["S", "2e", 0.1843, 0.25, 0.4744]], "relaxed_in": "r²SCAN", "starting_structure": "a calculated one from the Alexandria database"}, "values": {"magnetic_order": "antiferromagnetic", "kind_of_order_is_decided_in_this_method": true, "net_moment_μB_per_formula_unit": 0.0, "site_moments_μB": {"Mn": [4.23, -4.23], "Pa": [0.73, -0.73], "S1": [0.07, -0.07], "S2": [0.05, -0.05]}, "with_spin_orbit": {"sizes_of_spin_moments_μB": {"Mn": 4.22, "Pa": 0.66}}, "without_it_on_the_same_k_points": {"sizes_of_spin_moments_μB": {"Mn": 4.23, "Pa": 0.73}}, "list_of_orders": [{"order": "the ground state's order (spins opposed in all of the Mn–Pa pairs at 3.57 Å, none of the Mn–Mn pairs at 3.90 Å, none of the Mn–Pa pairs at 3.98 Å, none of the Pa–Pa pairs at 4.53 Å, all of the Mn–Pa pairs at 4.86 Å, all at 5.22 Å and none at 5.52 Å)", "energy_meV_per_magnetic_atom": -17.8}, {"order": "spins opposed in all of the Mn–Pa pairs at 3.57 Å, none of the Mn–Mn pairs at 3.90 Å, none of the Mn–Pa pairs at 3.98 Å, all of the Pa–Pa pairs at 4.53 Å, none of the Mn–Pa pairs at 4.86 Å, all at 5.22 Å and none at 5.52 Å", "energy_meV_per_magnetic_atom": -16.5}, {"order": "spins opposed in all of the Mn–Pa pairs at 3.57 Å, all of the Mn–Mn pairs at 3.90 Å, all of the Mn–Pa pairs at 3.98 Å, none of the Pa–Pa pairs at 4.53 Å, all of the Mn–Pa pairs at 4.86 Å, all at 5.22 Å and all at 5.52 Å", "energy_meV_per_magnetic_atom": -11.1}, {"order": "Mn opposed to Pa (spins opposed in all of the Mn–Pa pairs at 3.57 Å, none of the Mn–Mn pairs at 3.90 Å, all of the Mn–Pa pairs at 3.98 Å, none of the Pa–Pa pairs at 4.53 Å, all of the Mn–Pa pairs at 4.86 Å, all at 5.22 Å and all at 5.52 Å)", "energy_meV_per_magnetic_atom": -8.4}, {"order": "parallel spins (0.9 μB on Pa)", "energy_meV_per_magnetic_atom": 0}]}, "ground_state": {"method": "r²SCAN", "program": "dft", "energy_above_hull_meV_per_atom": 53}, "notes_on_the_results": {"notes": ["By their coarse meshes of k-points, the list's energies can be several meV off.", "Spins are opposed in all of the Mn–Pa pairs at 3.52 Å and in none of the Mn–Mn pairs at 3.81 Å. The spins form (1 0 −2) layers 1.6 to 2.5 Å apart, two up and two down. The pairs that Se or S bridges at over 140° are Mn–S–Pa at 5.19 Å (150°), all opposed; and Mn–Se–Pa at 5.52 Å (156°), all parallel.", "This is the lowest state found from 19 collinear starts. The list's distances and energies, per Mn or Pa atom, are from rougher runs with fewer k-points, on the structure relaxed from parallel spins. With the two compared states relaxed and with the full k-points, this state lies 21 meV per Mn or Pa atom below parallel spins. The list leaves out further states, from −9.9 up. In the list, the state at 0 is a metal."]}}